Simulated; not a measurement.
{"formula": "NiRhO4", "space_group": "P2/m", "property": "optical response and colour of a metal", "method": {"name": "r²SCAN+U (U = 2.4 eV on Ni)", "program": "dft", "known_error": "In our tests on 21 metals, its reflectance near 633 nm missed the measured one by 4 percentage points in the median, but by 19 to 28 in copper, TiN and AuAl₂, and in an earlier test by 38 in VN."}, "notes": ["The spectrum is that of independent particles, without local fields or spin–orbit coupling. The free electrons' damping isn't calculated, but taken as 0.1 eV. The transitions between bands are smeared by 0.1 eV, and their lifetimes, which would smooth peaks and dips, are left out.", "A reflectance is a flat surface's at normal incidence, and the colour is that of its mirror reflection in daylight. They and ε are means over polarisations. The film is free-standing and has that mean ε, and the sunlight is AM1.5G. The sphere is far smaller than the wavelength, and a value for a range is a mean over photon energy.", "These are the figures of the magnetic order that is given, and can change much with that order. The plasma energy and colour can be far off if the moments are false.", "The lowest plasmon is taken as the first energy at which ε₁ rises through zero with an ε₂ under 2, or under 5 if that zero is sharp. The strongest peak of energy loss can lie far higher. Over 8 eV ε₁ often grazes zero, so the plasmon can be many eV wide, and another zero could have counted. Its energy hasn't been tested against measurement.", "The remaining notes are on the crystal's structure and ground state.", "r²SCAN+U can choose the wrong magnetic order, or give one to a crystal that really has none."], "caution": "The crystal's structure or ground state is in some doubt; see the notes after the results.", "structure": {"cell": {"a": 4.331, "b": 3.024, "c": 4.473, "beta": 90.46}, "sites": [["Ni", "1a", 0, 0, 0], ["Rh", "1h", 0.5, 0.5, 0.5], ["O", "2m", 0.2788, 0, 0.6755], ["O", "2n", 0.2169, 0.5, 0.176]], "relaxed_in": "r²SCAN+U (U = 2.4 eV on Ni)", "starting_structure": "a calculated one from the Open Quantum Materials Database"}, "values": {"unscreened_plasma_energy_of_free_electrons_eV": 3.06, "least_unscreened_plasma_energy_over_polarisations_eV": 2.25, "polarisation_of_plasmon_and_onset": "in the direction in which the crystal conducts best", "lowest_plasmon_eV": 9.9, "interband_onset_eV": null, "reflectance_percent": {"450 nm": 27, "550 nm": 43, "633 nm": 49, "650 nm": 49}, "permittivity_at_633_nm": {"ε1": -2.7, "ε2": 11}, "interband_ε2": {"0.5 eV": 15, "0.75 eV": 22, "1 eV": 22, "1.25 eV": 21, "1.5 eV": 17, "2 eV": 10, "3 eV": 5.3, "5 eV": 6.8}, "plasmonic_quality_−ε1/ε2_at_633_nm": 0.25, "colour_CIELAB": {"L*": 71, "a*": 0, "b*": 18, "C*": 18}, "sunlight_absorbed_by_an_opaque_piece_percent": 54, "daylight_through_a_10_nm_film_percent": 48, "width_of_hyperbolic_range_eV": 0.0, "absorption_of_a_small_sphere_in_water_um2_per_um3": {"400 to 700 nm": 25, "700 to 1350 nm": 7.8}, "mean_interband_ε2_from_800_to_2500_nm": 20}, "ground_state": {"method": "r²SCAN+U", "program": "dft", "energy_above_hull_meV_per_atom": 91, "magnetic_order": "ferrimagnetic"}, "notes_on_the_results": {"notes": ["The free electrons' plasma energy is 3.06 eV (3.4 along b, 3.4 at 39° from a and 2.2 at 38° from c). The plasmon is given for light polarised in the direction in which the crystal conducts best. That polarisation's ε₁ first rises through zero at 1.10 eV, but with an ε₂ of 14 that is too damped to count as a plasmon. The lowest zero that is sharp, or has little loss, is the plasmon at 9.90 eV.", "Up to 8 eV, the mean ε₂ of the transitions between bands has local peaks of 21 at 0.8 eV and 8.0 at 5.9 eV. For light polarised in the direction in which the crystal conducts best, the ε₂ of the transitions between bands is already over 1 at 0.3 eV, the lowest energy that is looked at, so no onset is given. A clear window, in which it stays under 1 just above the plasmon, is looked for only where the plasmon lies under 5 eV.", "At 633 nm, by axis, ε is −8.0 + 13i at 39° from c, −0.39 + 11i at 39° from a and 0.18 + 8.6i along b. Depending on the polarisation, the reflectance runs from 39 to 62%, a contrast of 23 points.", "Between 0.5 and 5 eV, a small sphere of it in water absorbs with its most prominent peak at 2.48 eV, where its cross-section for each volume is 32 μm² per μm³ and ε is −4.1 + 6.5i for the polarisation that absorbs most. By 5 eV that cross-section has risen further, to 47. The sphere's plasmon needs ε₁ near −3.5 and a small ε₂.", "From 1.30 eV to 3.04 eV, ε₁ is negative for one polarisation and positive for another, and that is the widest of several such stretches. But to count as hyperbolic it has to be larger in size than ε₂ in both, and no such range is 0.05 eV wide. Within that stretch it comes nearest at 2.58 eV, where ε is −3.0 + 6.2i at 45° from c and 2.3 + 4.5i along b.", "The remaining notes are on the crystal's structure and ground state.", "The crystal comes out as a metal with its U, which suits insulators: a U favours moments, and an order of charges or orbitals that would open a gap can be missed.", "The ground state leaves out spin–orbit coupling, which is strong on Rh, and can change or remove the moments, and with them the order and any gap."]}, "run_times": {"this_property": ["r²SCAN+U single point with independent-particle optics (6 atoms, 1,408 k-points, 704-point k-mesh for the optics, 61 bands, k·p interpolation between the k-points, spin-polarised): 44 s on 16 vCPUs (Intel Xeon)."]}}